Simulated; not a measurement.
{"formula": "Cs3WCl7", "space_group": "P4/mbm", "property": "lattice thermal conductivity", "of": {"temperature_K": 300}, "method": {"name": "harmonic phonons by finite displacements in r²SCAN+U+rVV10", "program": "Our DFT code for the forces and phonopy 4.13 for the interpolation, with our own scripts for the force constants and sums", "known_error": "In our tests of r²SCAN, 11 of 136 crystals with a measured structure had an imaginary mode, and in 7 crystals whose lowest mode was at 20i to 73i cm⁻¹, VASP's lay within 9 cm⁻¹ of it."}, "notes": ["The values leave out spin–orbit coupling.", "The remaining notes are on the crystal's structure and ground state.", "The magnetic orders were compared without spin–orbit coupling, which is strong on W, and can change which is lowest.", "r²SCAN+U+rVV10 can choose the wrong magnetic order, or give one to a crystal that really has none."], "caution": "Some of these results are doubtful; see the notes after them.", "values": {"conductivity_W_per_m_K": null}, "structure": {"cell": {"a": 9.992, "c": 7.123}, "sites": [["Cs", "2a", 0, 0, 0], ["Cs", "4h", 0.1793, 0.6793, 0.5], ["W", "2d", 0, 0.5, 0], ["Cl", "2b", 0, 0, 0.5], ["Cl", "4g", 0.1716, 0.6716, 0], ["Cl", "8k", 0.3819, 0.8819, 0.2375]], "relaxed_in": "r²SCAN+U+rVV10 (U = 3 eV on W)", "starting_structure": "a calculated one from the Alexandria database"}, "ground_state": {"method": "r²SCAN+U+rVV10", "program": "our DFT code", "energy_above_hull_meV_per_atom": 37, "magnetic_order": "antiferromagnetic", "kind_of_order_is_decided_in_this_method": false}, "notes_on_the_results": {"notes": ["No conductivity was calculated, since the Boltzmann equation needs every phonon to be real.", "There are imaginary modes at 1 of the 6 wavevectors that were calculated. The lowest calculated mode is 22i cm⁻¹ at M. It has 65% of its kinetic energy on Cs and 35% on Cl, and moves the atoms mostly perpendicular to c. Cs moves furthest. So the crystal would probably distort at 0 K, unless zero-point motion prevents it. Heat can make such a structure stable, which harmonic phonons can't show.", "The remaining notes are on the crystal's structure and ground state.", "The magnetic order is undecided, since the lowest states are too close to rank with confidence. The spins lie 7.1 Å or more apart and hardly couple, so they would be paramagnetic at all but the lowest temperatures.", "The gap in r²SCAN+U+rVV10 may be too narrow, but a U on Mo or W can also open a gap in a crystal that is really a metal."]}, "run_times": {"this_property": ["Our DFT code, r²SCAN+U+rVV10 single point, 53 runs (spin-polarised): from 44 s (22 atoms, 64 k-points) to 9.0 min (44 atoms, 32 k-points) on 16 vCPUs, summing to 4.6 h.", "Our DFT code, PBEsol+U single point, 4 runs (22 atoms, spin-polarised): from 16 s (8 k-points, light settings) to 35 s (16 k-points) on 4 vCPUs (Intel Xeon), summing to 1.7 min.", "Our DFT code, PBEsol+U single point (22 atoms, 54 k-points, spin-polarised): 19 s on 16 vCPUs (Intel Xeon).", "Our DFT code, PBEsol+U search for the lowest filling of the orbitals, 2 runs (22 atoms, 4 k-points, spin-polarised, light settings): 18 s to 2.0 min each on 4 vCPUs (Intel Xeon).", "Our DFT code, PBEsol+U relaxation (22 atoms, 16 k-points, spin-polarised, 4 steps): 24 s on 16 vCPUs (Intel Xeon).", "Our DFT code, PBEsol+U single point with band energies, 2 runs (22 atoms, 54 k-points, spin-polarised): 35 s (bands at 42 k-points) and 36 s (bands at 26 k-points) on 16 vCPUs (Intel Xeon).", "Our DFT code, PBEsol+U DFPT permittivity and Born charges with their ground state (22 atoms, 24 k-points, further k-points of its own for the field's response, spin-polarised): 3.2 min on 16 vCPUs (Intel Xeon).", "phonopy, phonon spectrum and thermal properties from given force constants (22 atoms): 3 s on 4 vCPUs (AMD EPYC).", "phonopy, phonon density of states from given force constants (22 atoms): 2 s on 4 vCPUs (AMD EPYC).", "Together these used 76 vCPU-hours."]}}